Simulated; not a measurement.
{"formula": "C10H14Cu2I2N4Se2", "space_group": "P2_1/c", "property": "point defect", "of": {"defect": "O on N's site", "site": ["N", "4e", 0.1905, 0.0152, 0.5072]}, "method": {"name": "r²SCAN+rVV10 supercell at one k-point, searched from several starting structures in PBEsol, corrected for its size, and set against HSE06's band edges", "program": "VASP 6.6.1, with our DFT code for the band edges and the permittivity, and pydefect 0.10.1 for the correction"}, "notes": ["Charges from +1 to −3 were calculated, in a supercell of 136 atoms whose images lie 11.1 Å apart. There, at one mean-value k-point, away from Γ, VASP relaxed 20 defect structures with PBEsol, and then, with r²SCAN+rVV10, the best at each charge that the defect held. A relaxation stops, often at its first step in the second functional, once it is predicted to gain under 4 meV more in the first or 8 meV in the second, and that gain is counted. One that runs out of steps may have up to 50 meV left. The size correction (after Kumagai and Oba) uses a static permittivity of 4.5 to 5.1 by axis. Of two sites it is on the one that is lowest at a charge of +1, by 0.07 eV in PBEsol. Its other charges were started only there, and on another site its levels may differ.", "Only the nearest neighbours are listed, so longer bonds may be left out.", "The remaining notes are on the crystal's structure and ground state.", "r²SCAN binds monovalent Cu in halides too weakly against divalent Cu and the metal, by 0.3 to 0.5 eV for each Cu atom in our tests against measurement. So it makes the real CuCl, CuBr and CuI unstable, and halides with less Cu too stable.", "r²SCAN+rVV10 puts Cu's and Ag's filled d levels too high, so such a compound's gap is typically 0.6 to 1.1 eV too narrow, and can close."], "caution": "Some of these results are doubtful; see the notes after them.", "values": {"stable_charges": null, "transition_levels": null, "formation_energy_with_fermi_level_at_valence_band_top_eV": null, "formation_energy_with_fermi_level_in_mid_gap_eV": null}, "structure": {"cell": {"a": 9.788, "b": 10.547, "c": 7.909, "beta": 102.94}, "sites": [["Cu", "4e", 0.0642, 0.1213, 0.0348], ["C", "4e", 0.0485, 0.5316, 0.9493], ["C", "4e", 0.2384, 0.1262, 0.4576], ["C", "4e", 0.295, 0.5443, 0.1259], ["C", "4e", 0.4098, 0.0313, 0.6495], ["C", "4e", 0.4634, 0.2432, 0.5334], ["N", "4e", 0.1905, 0.0152, 0.5072], ["N", "4e", 0.3733, 0.1358, 0.5443], ["H", "4e", 0.0135, 0.5117, 0.8108], ["H", "4e", 0.0518, 0.634, 0.9702], ["H", "4e", 0.2768, 0.634, 0.182], ["H", "4e", 0.4188, 0.171, 0.0765], ["H", "4e", 0.4331, 0.7234, 0.8864], ["H", "4e", 0.4719, 0.243, 0.8996], ["H", "4e", 0.5136, 0.0214, 0.7307], ["Se", "4e", 0.1381, 0.2454, 0.3057], ["I", "4e", 0.209, 0.591, 0.5619]], "relaxed_in": "r²SCAN+rVV10", "starting_structure": "a measured one from the Crystallography Open Database"}, "ground_state": {"method": "r²SCAN+rVV10", "program": "our DFT code", "energy_above_hull_meV_per_atom": 210, "magnetic_order": "none"}, "notes_on_the_results": {"notes": ["The band edges are HSE06's, by our DFT code, 3.5 eV apart. Aligned by the mean electrostatic potential, HSE06's valence-band top lies 0.61 eV below r²SCAN+rVV10's, and its conduction-band bottom 0.35 eV above r²SCAN+rVV10's, whose gap is 2.59 eV with the supercell's settings. These values leave out spin–orbit coupling, which narrows the ground state's gap by 0.08 eV. Unless it is said below, a deep level stays put while those edges move, so its depth changes by that edge's shift.", "The defect's levels aren't settled, since at a charge of 0, −1 and −2 a run didn't finish or didn't settle, and at a charge of −3 the whole cell rearranged. Started from the same rearrangement, the perfect supercell gains nothing that matters in PBEsol, so the rearrangement is the defect's own, and reaches too far for this cell.", "The study goes on without counting those runs of the defect, so none of the numbers below is settled. That leaves no calculated state at a charge of 0 and −2, though one there may be stable. It may lie far lower, so any formation energy below may be far too high, and any charge beyond those that were calculated is a guess. As the Fermi level rises through the gap, the defect's charge goes from +1 to −1, then −3. (+1/−1) isn't settled: at a charge of 0, a state that holds its hole may be missing. Whatever that state's energy, the charges +1 and −1 cross 0.80 eV above the valence-band top and 2.75 eV below the conduction-band bottom, so the acceptor level is at least that deep. The charge of +1 may not be stable at all, since the state at a charge of 0 may lie lower. (−1/−3) isn't settled: at a charge of −2, a state that holds its hole may be missing. Whatever that state's energy, the charges −1 and −3 cross 2.97 eV above the valence-band top and 0.58 eV below the conduction-band bottom. The charge of −1 may not be stable at all, since the state at a charge of −2 may lie lower.", "At a charge of +1, it has 3 C at 1.42 to 1.50 Å, where N had 3 C at 1.35 to 1.45 Å. At a charge of −1, it has 2 C at 1.34 to 1.37 Å, where N had 3 C at 1.35 to 1.45 Å (of which 1 C is now 2.70 Å away), and lies 0.6 Å off the site, and 3 C atoms have moved 0.6 to 0.8 Å off their sites. At a charge of −3, it has 2 C at 1.37 Å, where N had 3 C at 1.35 to 1.45 Å (of which 1 C is now 3.15 Å away), and lies 1.6 Å off the site, and one C atom has moved 1.7 Å off its site.", "Formation energy, not settled: 3.31 eV with the Fermi level in mid-gap (3.48 eV at the valence-band top and 0.37 eV at the conduction-band bottom), with chemical potentials, counted from the elements at 0 K, of −2.62 eV for O and −0.49 eV for N, in equilibrium with elemental C, solid NH₃ from the Materials Project, solid CH₄ from the Materials Project and solid NH₃·H₂O. By these energies the crystal can't form from H₂, I₂ and N₂ at 1000 K and 1 bar (−0.71 eV for H, −1.06 eV for I and −1.03 eV for N), so, of the growths that its competing phases allow, the one that needs the least of those gases is taken, whether or not it is the best. These energies put the crystal 210 meV per atom above its competing phases of other formulas, so it is taken as level with them, which narrows the chemical potentials' range or fixes them.", "At a charge of 0, −1, −2 and −3 at least one starting structure didn't settle, or rearranged the whole cell, and is left out.", "These further numbers aren't settled. With a calculated band mass of 4.5 free-electron masses, a hydrogen-like model would bind the hole at a charge of 0 by roughly 2.6 eV, though it doesn't hold for so tight an orbit. With a calculated band mass of 4.5 free-electron masses, a hydrogen-like model would bind the hole at a charge of −2 by roughly 23 eV, though it doesn't hold for so tight an orbit."], "on_the_method": {"known_error": "Twenty donors' levels were 0.15 eV from measured ones on average, but the seven deeper than 0.1 eV were 0.4 off and the worst 1.4; formation energies were 0.5 eV off for Schottky and Frenkel pairs, nearly all in halides, and a like calculation of neutral oxygen vacancies was 0.8 eV off."}}, "run_times": {"this_property": ["Our DFT code, r²SCAN single point, 2 runs (68 atoms): 11 s (12 k-points) and 23 s (48 k-points) on 16 vCPUs (AMD EPYC).", "Our DFT code, r²SCAN single point with band energies, 4 runs (68 atoms): from 15 s (12 k-points, bands at 17 k-points) to 41 s (12 k-points, bands at 63 k-points) on 16 vCPUs (AMD EPYC), summing to 98 s.", "Our DFT code, HSE06 single point with band energies (68 atoms, 12 k-points, bands at 2 k-points): 5.5 min on 32 vCPUs (AMD EPYC).", "Our DFT code, r²SCAN DFPT Γ-point phonons, permittivity and Born charges with their ground state (68 atoms, 24 k-points, further k-points of its own for the field's response): 7.0 min on 16 vCPUs (AMD EPYC).", "pydefect, finite-size charge corrections, 18 runs: 2 to 3 s each on 4 vCPUs (AMD EPYC), summing to 49 s.", "Its runs, timed or not, include those on the perfect crystal, and any on an element, but not those behind its hull of competing phases."]}}